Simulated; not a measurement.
{"formula": "C5H7N3O4", "space_group": "P-1", "property": "effective masses", "method": {"name": "r²SCAN+rVV10 without spin–orbit coupling or phonons, as the bare bands' conductivity masses, averaged over each edge's carriers at 300 K", "program": "The DFT code and BoltzTraP2 26.3.1"}, "notes": ["A carrier's mass is the harmonic mean over directions.", "The distance to the next band is the least at one k-point, among the states within 0.1 eV of the edge.", "A density-of-states mass gives the effective density of states at 300 K, and can lie under the conductivity mass where a band isn't parabolic.", "Values are capped at 50 mₑ. A heavier mass is only rough, and the interpolation's noise can make it far too light.", "Coordinates of k are in the reciprocal axes of the conventional cell.", "The remaining notes are on the crystal's structure and ground state.", "In a crystal of molecules, the gap in r²SCAN+rVV10 was typically 35 to 45% narrower than by G₀W₀ in our tests."], "caution": "Some of these results are doubtful; see the notes after them.", "values": {"electron_mass_mₑ": 9.9, "electron_masses_by_direction_mₑ": {"at 10° from a": 4.2, "at 19° from b": 19, "at 8° from the normal to the ab plane": "over 50"}, "electron_density_of_states_mass_mₑ": 12, "effective_density_of_conduction_states_at_300_K_per_cm3": 1e+21, "conduction_bottom_at": "zone-boundary point k = (0.5, −0.5, 0.5)", "distance_to_the_next_conduction_band_eV": 0.0, "hole_mass_mₑ": 25, "hole_masses_by_direction_mₑ": {"along [101]": 15, "at 15° from [1−1−1]": 22, "at 24° from [110]": "over 50"}, "hole_density_of_states_mass_mₑ": 21, "effective_density_of_valence_states_at_300_K_per_cm3": 2.4e+21, "valence_top_at": "zone-boundary point k = (0.5, 0, −0.5)", "distance_to_the_next_valence_band_eV": 0.0}, "structure": {"cell": {"a": 4.988, "b": 8.504, "c": 8.59, "alpha": 102.87, "beta": 89.7, "gamma": 98.2}, "sites": [["C", "2i", 0.0186, 0.2185, 0.0038], ["C", "2i", 0.1292, 0.6504, 0.9076], ["C", "2i", 0.3028, 0.7809, 0.3821], ["C", "2i", 0.3739, 0.2884, 0.4773], ["C", "2i", 0.4152, 0.8062, 0.535], ["H", "2i", 0.1284, 0.8837, 0.0573], ["H", "2i", 0.1528, 0.1778, 0.0811], ["H", "2i", 0.1397, 0.8312, 0.3381], ["H", "2i", 0.1389, 0.2659, 0.9134], ["H", "2i", 0.1765, 0.5104, 0.7066], ["H", "2i", 0.2393, 0.3034, 0.3854], ["H", "2i", 0.4133, 0.6321, 0.1671], ["O", "2i", 0.0641, 0.5998, 0.7536], ["O", "2i", 0.1322, 0.9758, 0.6628], ["O", "2i", 0.2985, 0.5902, 0.9693], ["O", "2i", 0.465, 0.9268, 0.7989], ["N", "2i", 0.3325, 0.909, 0.6741], ["N", "2i", 0.359, 0.3666, 0.6279], ["N", "2i", 0.4447, 0.6776, 0.2892]], "relaxed_in": "r²SCAN+rVV10", "starting_structure": "a measured one from the Crystallography Open Database"}, "ground_state": {"method": "r²SCAN+rVV10", "program": "dft", "energy_above_hull_meV_per_atom": 366, "magnetic_order": "none"}, "notes_on_the_results": {"notes": ["Electrons, whose edge lies at the zone-boundary point k = (0.5, −0.5, 0.5): 4.22 mₑ at 10° from a, 19.2 at 19° from b and 67 at 8° from the normal to the ab plane, with a harmonic mean of 9.88. Their density-of-states mass, with all bands and valleys, is 11.7 mₑ. At the edge's own wavevector, the next band lies 0.04 eV higher. Among the states within 0.1 eV of the edge, that vertical distance falls to zero.", "Holes, whose edge lies at the zone-boundary point k = (0.5, 0, −0.5): 15.1 mₑ along [101], 21.5 at 15° from [1−1−1] and 160 at 24° from [110], with a harmonic mean of 25.3. Their density-of-states mass, with all bands and valleys, is 21.2 mₑ. At the edge's own wavevector, the next band lies 0.02 eV lower. Among the states within 0.1 eV of the edge, that vertical distance falls to zero.", "HSE06 puts the valence top at zone-boundary point k = (0.5, 0, 0), so the holes' masses may differ from these.", "The remaining notes are on the crystal's structure and ground state.", "Its volume ends 7% smaller than in the measured structure from which it began. The calculation leaves out thermal and zero-point expansion."], "on_the_method": {"known_error": "We have no test on crystals of molecules or on bands as narrow as its electrons' and holes', whose masses depend strongly on the functional, and whose real carriers often hop as small polarons."}}, "run_times": {"this_property": ["r²SCAN+rVV10 single point with band energies, 6 runs (38 atoms, 36 k-points): from 5 s (bands at 1 k-point) to 38 s (bands at 320 k-points) on 16 vCPUs (Intel Xeon), summing to 1.9 min.", "BoltzTraP2, band interpolation and Boltzmann transport (38 atoms, 8 bands, 358 irreducible k-points): 7 s on 4 vCPUs (AMD EPYC).", "Together these used 31 vCPU-minutes."]}}